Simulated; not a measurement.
{"material": "P6/mmm NbAu₂(10-10) on Pm-3m YbPd(111)", "family": "joints between two conductors", "design": {"substrate": "YbPd", "film": "NbAu2", "fit": 1}, "method": "One abrupt interface between two stoichiometric slabs in vacuum, at 0 K, with the film strained to the substrate. Indices are on the axes of each space group's standard setting. Each crystal was relaxed beforehand in r²SCAN+rVV10 in VASP. The learned potential PET-MAD ranked its faces and endings, and with D3 chose the arrangement, and but for magnetic metals and some other magnets set the film's thinning and inner displacements and each slab's far face, which DFT holds as they are. r²SCAN+rVV10 in our DFT code (PAW, 480 eV, dipole correction) relaxed up to 6 Å on each side of the interface, and the same atoms of each slab alone, for up to three pairs of endings. The values are those of the pair with the highest work of separation less the cost of its two cuts, which is the potential's less what the bare slabs gain in DFT.", "check_against_measurements": {"summary": "The works were compared with published values for 30 pairs. The 6 pairs of solid elements, whose values rest on estimated surface energies, were 0.27 J/m² off (root mean square), but the 24 of a metal on a carbide, nitride or boride, mostly measured as liquid drops and then raised by 28% (the median by which the solid metals' calculated surface energies exceed their liquids' measured surface tensions), were 1.3 J/m² too high on average, and their differences hardly beat predicting none (1.15 against 1.26 J/m²). The work functions of 41 faces, nearly all of elements, were 0.31 eV off, and 0.11 eV too low on average. Works between other compounds, and the distance, are unchecked. About a fifth of the library was added after this comparison: most of its magnets, ordered alloys and semimetals, every crystal of over 24 atoms, and those with Pr, Nd or a noble gas.", "properties": {"work of separation": {"bar": "missed, with an error in a change of 1.18 J/m², against a bar of 0.45 and 1.44 for predicting no change", "least_change_taken_as_resolved": "1.45 J/m²"}, "contact potential": {"bar": "missed, with an error in a change of 0.41 eV, against a bar of 0.30 and 0.82 for predicting no change", "least_change_taken_as_resolved": "0.45 eV"}}}, "warnings": ["Nothing tests how far the two crystals would react in time, or whether this interface could be grown. Other faces, endings or oxygen contents can give very different values."], "caution": "Some of these results are doubtful; see the notes after them.", "substrate": {"formula": "YbPd", "space_group": "Pm-3m", "lattice_lengths_A": [3.39, 3.39, 3.39], "face": "(111)", "cells_in_the_ending": 1, "outer_planes_before_relaxing": "Pd, Yb at 1.0 Å, Pd at 2.0 Å, Yb at 2.9 Å", "on_the_relaxed_bare_face": "each element's outermost atom lies at a depth of 0.0 Å for Pd and 1.0 Å for Yb", "bare_work_function_eV": 3.87}, "film": {"formula": "NbAu2", "space_group": "P6/mmm", "lattice_lengths_A": [4.65, 4.65, 2.733], "face": "(10-10)", "cells_in_the_ending": 1, "outer_planes_before_relaxing": "Au, Nb at 1.3 Å, Au at 2.7 Å", "on_the_relaxed_bare_face": "each element's outermost atom lies at a depth of 0.0 Å for Au and 1.3 Å for Nb", "note": "The lattice lengths are the unstrained crystal's, and the bare levels the strained film's.", "bare_work_function_eV": 5.25}, "fit": "3 cells of NbAu₂(10-10) on 2 of YbPd(111), with [1-210] along [10-1], in 39.8 Å² and 51 atoms; the film is strained by +3.1% and +1.2% in the plane and −1.6% along its normal", "values": {"work_of_separation_J_per_m2": 3.54, "shortest_distance_across_A": 2.7, "contact_potential_eV": 1.37}, "standard_errors": {}, "definitions": {"work_of_separation_J_per_m2": "The energy to part the interface into two relaxed slabs, with the film still strained.", "shortest_distance_across_A": "The shortest distance between an atom of the substrate and one of the film.", "contact_potential_eV": "The film's work function less the substrate's, on the bare faces that join."}, "search": ["the learned potential PET-MAD, with D3's dispersion, relaxed 48 placings of 6 pairs of endings, and has a work of separation of 3.45 J/m² for this one", "YbPd ends, before relaxing and in one cell of its face, in Pd, Yb at 1.0 Å, Pd at 2.0 Å, Yb at 2.9 Å", "NbAu₂ ends, before relaxing and in one cell of its face, in Au, Nb at 1.3 Å, Au at 2.7 Å", "the potential has no spin, and was given Ca in place of Yb"], "other_endings": ["in the same DFT with NbAu₂ ending in Nb, Au at 1.3 Å, Au at 2.7 Å, which ranks 0.44 J/m² behind: contact potential +0.19 eV and work of separation 3.22 J/m², with a bare work function of 4.06 eV for NbAu₂ and Nb–Pd nearest across (its joined cell's furthest atom, of Pd, moved 1.38 Å; less sure, for a rearranged joined cell and a rearranged bare slab)", "in the same DFT with YbPd ending in Yb, Pd at 1.0 Å, Yb at 2.0 Å, Pd at 2.9 Å, which ranks 0.71 J/m² behind: contact potential +2.55 eV and work of separation 2.84 J/m², with a bare work function of 2.70 eV for YbPd and Au–Pd nearest across (its joined cell's furthest atom, of Au, moved 1.75 Å; less sure, for a rearranged joined cell)"], "bonding": "shortest distance across 2.70 Å (Au–Pd, the film's atom first); contacts within 1.17 times their covalent radii and 0.7 Å of both atoms' shortest: Au–Pd 15.1 per nm² at 2.70–3.02 Å, Nb–Pd 10.0 per nm² at 2.70–3.05 Å, Au–Yb 10.0 per nm² at 2.86–3.02 Å, Nb–Yb 2.5 per nm² at 3.39 Å", "structure": {"cell_A": [[4.794, 0.0, 0.0], [0.0, 8.303, 0.0], [0.0, 0.0, 38.4]], "symbols": "Yb Pd Yb Pd Yb Pd Yb Pd Yb Pd Yb Pd Yb Pd Yb Pd Yb Pd Yb Pd Yb Pd Yb Pd Au Nb Au Au Nb Au Au Nb Au Au Nb Au Au Nb Au Au Nb Au Au Nb Au Au Nb Au Au Nb Au", "substrate_atoms": 24, "positions_from_the_learned_potential_A": [[0.0, 8.3, 7.63], [4.79, 2.76, 8.88], [2.4, 1.38, 9.81], [0.0, 8.3, 10.75], [0.0, 2.77, 11.88], [2.4, 1.38, 12.85], [4.79, 0.03, 13.94], [4.79, 2.82, 14.88], [2.39, 1.23, 16.04], [4.79, 0.02, 17.28], [4.78, 2.91, 17.79], [2.43, 1.06, 19.26], [2.4, 4.15, 7.63], [2.4, 6.92, 8.88], [0.0, 5.53, 9.81], [2.4, 4.15, 10.75], [2.4, 6.92, 11.88], [4.79, 5.54, 12.85], [2.4, 4.13, 13.82], [2.39, 6.87, 14.97], [4.79, 5.69, 15.96], [2.39, 4.17, 16.64], [2.41, 6.61, 18.42], [2.4, 3.84, 19.39], [0.02, 6.64, 30.77], [2.41, 5.26, 29.45], [0.02, 6.65, 28.08], [2.42, 6.64, 26.85], [0.02, 5.27, 25.51], [2.42, 6.67, 24.17], [0.02, 6.64, 22.71], [2.42, 5.29, 21.66], [0.01, 5.12, 20.05], [0.02, 1.11, 30.77], [2.41, 8.02, 29.45], [0.02, 1.11, 28.08], [2.42, 1.11, 26.85], [0.02, 8.03, 25.51], [2.42, 1.12, 24.21], [0.02, 1.07, 22.9], [2.42, 8.06, 21.65], [0.03, 7.88, 20.02], [0.02, 3.87, 30.77], [2.41, 2.49, 29.45], [0.02, 3.88, 28.08], [2.42, 3.87, 26.85], [0.02, 2.5, 25.51], [2.42, 3.92, 24.2], [0.02, 3.9, 22.83], [2.42, 2.51, 21.77], [0.03, 2.3, 20.42]], "relaxed_positions_A": [[0.0, 8.3, 7.63], [4.79, 2.76, 8.88], [2.4, 1.38, 9.81], [0.0, 8.3, 10.75], [0.0, 2.77, 11.88], [2.4, 1.38, 12.85], [4.8, 0.06, 13.9], [4.8, 2.84, 14.87], [2.4, 1.18, 16.03], [4.82, 0.01, 17.55], [4.79, 2.9, 17.8], [2.42, 1.15, 18.94], [2.4, 4.15, 7.63], [2.4, 6.92, 8.88], [0.0, 5.53, 9.81], [2.4, 4.15, 10.75], [2.4, 6.92, 11.88], [4.79, 5.54, 12.85], [2.4, 4.11, 13.76], [2.41, 6.85, 14.81], [4.81, 5.75, 15.94], [2.41, 4.18, 16.47], [2.43, 6.65, 18.36], [2.37, 3.98, 19.12], [0.01, 6.91, 30.78], [2.4, 5.53, 29.47], [0.01, 6.92, 28.1], [2.41, 6.91, 26.86], [0.01, 5.54, 25.52], [2.41, 6.9, 24.17], [0.01, 6.93, 22.88], [2.38, 5.49, 21.55], [-0.02, 4.24, 20.33], [0.01, 1.38, 30.78], [2.4, 8.3, 29.47], [0.01, 1.38, 28.1], [2.41, 1.38, 26.86], [0.01, 8.3, 25.52], [2.41, 1.35, 24.17], [0.01, 1.39, 22.93], [2.42, 8.3, 21.5], [0.04, 6.95, 20.16], [0.01, 4.15, 30.78], [2.4, 2.76, 29.47], [0.01, 4.15, 28.1], [2.41, 4.15, 26.86], [0.01, 2.77, 25.52], [2.41, 4.13, 24.19], [0.01, 4.16, 22.99], [2.43, 2.75, 21.53], [0.02, 1.36, 20.25]], "largest_force_eV_per_A": 0.066}, "notes_on_the_results": {"warnings": ["The joined cell has rearranged, moving an atom of Pd in YbPd by 2.8 Å and an atom of Au in NbAu₂ by 2.8 Å, and another search could end elsewhere.", "Alone, the slab of YbPd has rearranged, moving an atom of Pd by 2.9 Å, much as in the joined cell. Its bare levels are that slab's, and the work is measured against it."]}, "run_times": ["structure search with the learned potential PET-MAD and D3 (51 atoms): 99 s on 16 vCPUs (Intel Xeon).", "r²SCAN+rVV10 relaxation of a slab in our DFT code, 8 runs (24 to 51 atoms): 237 to 5,639 s each on 16 vCPUs (Intel Xeon).", "r²SCAN+rVV10 single point of a slab in our DFT code, 5 runs (24 to 51 atoms): 206 to 2,149 s each on 16 vCPUs (Intel Xeon).", "r²SCAN+rVV10 relaxation of a slab in our DFT code, 2 runs (27 atoms): 122 to 234 s each on 16 vCPUs (Intel Xeon).", "r²SCAN+rVV10 single point of a slab in our DFT code, 2 runs (27 atoms): 65 s each on 16 vCPUs (Intel Xeon)."]}